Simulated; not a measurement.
{"formula": "AgHg2AlS4", "space_group": "I-42m", "property": "point defect", "of": {"defect": "Si on Al's site"}, "method": {"name": "HSE06 supercell at one k-point, with the atoms held where r²SCAN left them after a search in PBEsol, and corrected for its size", "program": "VASP 6.6.1, with our DFT code for the band gap and the permittivities, and pydefect 0.10.1 for the correction", "known_error": "Twenty donors' levels were 0.13 eV from measured ones on average, but the eight deeper than 0.1 eV were 0.3 off and the worst 1.2."}, "notes": ["Charges from +1 to −1 were calculated, in a supercell of 48 atoms whose images lie 10.8 Å apart. There, at one mean-value k-point, away from Γ, VASP relaxed ten defect structures with PBEsol, and then, with r²SCAN, the best at each charge that the defect held. A relaxation stops, often at its first step in the second functional, once it is predicted to gain under 4 meV more in the first or 8 meV in the second, and that gain is counted. One that runs out of steps may have up to 50 meV left. The size correction (after Kumagai and Oba) uses a static permittivity of 12.3 to 17.8 by axis.", "Only the nearest neighbours are listed, so longer bonds may be left out.", "A shallow level's depth isn't the hybrid's own, since the model takes its mass and permittivity from the study in r²SCAN.", "The remaining notes are on the crystal's structure and ground state.", "r²SCAN puts Cu's and Ag's filled d levels too high, so such a compound's gap is typically 0.6 to 1.1 eV too narrow, and can close."], "caution": "Some of these results are doubtful; see the notes after them.", "structure": {"cell": {"a": 5.837, "c": 11.056}, "sites": [["Ag", "2a", 0, 0, 0], ["Hg", "4d", 0, 0.5, 0.25], ["Al", "2b", 0, 0, 0.5], ["S", "8i", 0.2283, 0.2283, 0.3865]], "relaxed_in": "r²SCAN", "starting_structure": "a calculated one, made by putting other elements into a structure from the Materials Project or the Crystallography Open Database and relaxing it with the learned potential PET-OMat"}, "values": {"host_band_gap_eV": 1.57, "stable_charges": [1, 0], "transition_levels": [{"charges": "+1/0", "above_valence_band_eV": 1.57, "below_conduction_band_eV": 0.0, "kind": "shallow donor"}]}, "ground_state": {"method": "r²SCAN", "program": "our DFT code", "energy_above_hull_meV_per_atom": 22, "magnetic_order": "none"}, "notes_on_the_results": {"notes": ["VASP then ran HSE06 on two of the defect's structures and on the perfect cell, with the atoms held. Those are the states that were stable in r²SCAN or might become so, and the hybrid hasn't tested any other charge. The valence-band top is the perfect cell's highest level, moved by r²SCAN's step from its k-point to the true top, and the gap of 1.6 eV is HSE06's by our DFT code. These values leave out spin–orbit coupling, which narrows the ground state's gap by 0.03 eV.", "As the Fermi level rises through the gap, the defect's charge goes from +1 to 0. (+1/0) is shallow: no deeper state of its electron was found, and a hydrogen-like model with a calculated band mass of 0.16 free-electron masses binds it by under 0.01 eV. No negative state was found to be stable in the gap.", "Counting from the valence-band top, the study from r²SCAN's energies, in the same gap, has (+1/0) shallow, under 0.01 eV from the conduction-band bottom by a hydrogen-like model.", "At a charge of +1, it has 4 S at 2.15 Å, where Al had 4 S at 2.26 Å.", "In HSE06 some of the charge is in a band at a charge of 0, so that state is left out.", "At a charge of −1 the extra electrons spread widely from each of the search's usual starting structures that settled in PBEsol, whose conduction band lies too low. So three distorted starting structures were relaxed again at a k-point where that band lies 0.63 eV higher. The lowest structure that kept those electrons localised was relaxed in r²SCAN at the usual k-point, and kept them there too.", "These further numbers aren't settled. A state at a charge of 0 isn't counted, since some of the charge is in a band. If it is counted, then by HSE06's own states, at +1 and 0, (+1/0) lies 0.68 eV inside the conduction band. The energy of so spread an electron depends on the cell. At its one k-point, the perfect crystal's lowest empty level lies 0.98 eV above the conduction-band bottom, and the electron gains up to 0.12 eV by exchange with itself."]}, "run_times": {"this_property": ["Our DFT code, HSE06 single point with band energies (8 atoms, 75 k-points, bands at 2 k-points): 39 s on 16 vCPUs (AMD EPYC).", "Our DFT code, r²SCAN single point with band energies (8 atoms, 5×5×5 k-mesh, bands at 4 k-points): 10 s on 4 vCPUs (AMD EPYC).", "Our DFT code, r²SCAN DFPT Γ-point phonons, permittivity and Born charges with their ground state (8 atoms, 147 k-points, 8×8×8 k-mesh for the density and further k-points of its own for the field's response): 38 s on 16 vCPUs (AMD EPYC).", "Our DFT code, r²SCAN DFPT Γ-point phonons with their ground state (8 atoms, 432 k-points): 45 s on 16 vCPUs (AMD EPYC).", "pydefect, finite-size charge corrections, 11 runs: 2 to 3 s each on 4 vCPUs (Intel Xeon), summing to 24 s.", "Its runs, timed or not, include those on the perfect crystal, and the semilocal search for the defect's structures."]}}